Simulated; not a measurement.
{"formula": "Sc2CoAuGa4", "space_group": "Amm2", "property": "optical response and colour of a metal", "method": {"name": "r²SCAN", "program": "dft", "known_error": "In our tests on 21 metals, its reflectance near 633 nm missed the measured one by 4 percentage points in the median, but by 19 to 28 in copper, TiN and AuAl₂, and in an earlier test by 38 in VN."}, "notes": ["The spectrum is that of independent particles, without local fields or spin–orbit coupling. The free electrons' damping isn't calculated, but taken as 0.1 eV. The transitions between bands are smeared by 0.1 eV, and their lifetimes, which would smooth peaks and dips, are left out.", "A reflectance is a flat surface's at normal incidence, and the colour is that of its mirror reflection in daylight. They and ε are means over polarisations. The film is free-standing and has that mean ε, and the sunlight is AM1.5G. The sphere is far smaller than the wavelength, and a value for a range is a mean over photon energy.", "The lowest plasmon is taken as the first energy at which ε₁ rises through zero with an ε₂ under 2, or under 5 if that zero is sharp. The strongest peak of energy loss can lie far higher. Over 8 eV ε₁ often grazes zero, so the plasmon can be many eV wide, and another zero could have counted. Its energy hasn't been tested against measurement.", "The remaining notes are on the crystal's structure and ground state.", "r²SCAN puts the magnetic metals Cr, Fe and Co too low in energy beside many of their compounds, so one that has been made can seem unstable, most of all where that element is among its competing phases."], "structure": {"cell": {"a": 6.562, "b": 4.14, "c": 9.689}, "sites": [["Sc", "2a", 0, 0, 0], ["Sc", "2b", 0.5, 0, 0.1565], ["Co", "2a", 0, 0, 0.2765], ["Au", "2b", 0.5, 0, 0.869], ["Ga", "4c", 0.1889, 0, 0.7042], ["Ga", "4c", 0.2826, 0, 0.4387]], "relaxed_in": "r²SCAN", "starting_structure": "a calculated one from the Open Quantum Materials Database"}, "values": {"unscreened_plasma_energy_of_free_electrons_eV": 3.66, "least_unscreened_plasma_energy_over_polarisations_eV": 2.78, "polarisation_of_plasmon_and_onset": "along b", "lowest_plasmon_eV": 14.54, "interband_onset_eV": null, "reflectance_percent": {"450 nm": 53, "550 nm": 52, "633 nm": 54, "650 nm": 54}, "permittivity_at_633_nm": {"ε1": 2.2, "ε2": 23}, "interband_ε2": {"0.5 eV": 42, "0.75 eV": 26, "1 eV": 27, "1.25 eV": 27, "1.5 eV": 26, "2 eV": 22, "3 eV": 14, "5 eV": 9.8}, "colour_CIELAB": {"L*": 78, "a*": 1, "b*": 1, "C*": 1}, "sunlight_absorbed_by_an_opaque_piece_percent": 45, "daylight_through_a_10_nm_film_percent": 21, "width_of_hyperbolic_range_eV": 0.0, "absorption_of_a_small_sphere_in_water_um2_per_um3": {"400 to 700 nm": 13, "700 to 1350 nm": 4.9}, "mean_interband_ε2_from_800_to_2500_nm": 28}, "ground_state": {"method": "r²SCAN", "program": "dft", "energy_above_hull_meV_per_atom": 50, "magnetic_order": "none"}, "notes_on_the_results": {"notes": ["The free electrons' plasma energy is 3.66 eV (2.8 along a, 4.4 along b and 3.6 along c). The plasmon is given for light polarised along b, where the crystal conducts best. That polarisation's ε₁ first rises through zero at 1.30 eV, but with an ε₂ of 20 that is too damped to count as a plasmon. The lowest zero that is sharp, or has little loss, is the plasmon at 14.54 eV.", "For light polarised along b, the ε₂ of the transitions between bands is already over 1 at 0.3 eV, the lowest energy that is looked at, so no onset is given. A clear window, in which it stays under 1 just above the plasmon, is looked for only where the plasmon lies under 5 eV.", "At 633 nm, by axis, ε is −1.2 + 26i along a, 3.3 + 16i along b and 4.4 + 26i along c. Depending on the polarisation, it reflects 59% along a, 47% along b and 56% along c, a contrast of 12 points.", "The absorption of a small sphere of it in water has no strong, clear peak between 0.5 and 5 eV, but rises to 54 μm² per μm³ by 5 eV. The sphere's plasmon needs ε₁ near −3.5 and a small ε₂.", "From 2.33 eV to 4.20 eV, ε₁ is negative for one polarisation and positive for another, and that is the widest of several such stretches. But to count as hyperbolic it has to be larger in size than ε₂ in both, and no such range is 0.05 eV wide. Within that stretch it comes nearest at 2.86 eV, where ε is −4.5 + 15i along a, 3.7 + 13i along b and −2.8 + 16i along c."]}, "run_times": {"this_property": ["r²SCAN single point with independent-particle optics (8 atoms, 540 k-points, 270-point k-mesh for the optics, 111 bands, k·p interpolation between the k-points): 1.8 min on 4 vCPUs (AMD EPYC)."]}}